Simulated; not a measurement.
{"formula": "Y2OS2", "space_group": "P2_1/c", "property": "surface energy and band edges", "of": {"face": "(1 0 0)", "termination": "S, with Y at 0.51 Å beneath it as cut"}, "method": {"name": "r²SCAN on a slab, with HSE06 for the band edges that are marked so", "program": "dft", "known_error": "In our tests on ten faces, ionisation energies were on average 0.4 eV off in HSE06 and 0.8 in r²SCAN, and up to 1.1 and 1.7 too low (MgO), and seven faces' affinities 0.3 and 0.4 eV off on average, and up to 0.9 and 1.2; the surface energy is untested."}, "notes": ["The band edges are the crystal's own, and leave out the face's states in the gap.", "The cut breaks 16.9 Y–S (2.77 to 2.85 Å) bonds per nm², for the two new faces together.", "The slab is bare and stoichiometric. A learned potential (PET-OMat) chose its cut and starting positions, from which r²SCAN relaxed it, with its middle held. A reconstruction may have been missed.", "The remaining notes are on the crystal's structure and ground state.", "The gap in r²SCAN is typically 20 to 30% too narrow, by our tests."], "values": {"surface_energy_J_per_m2": 0.93, "ionisation_energy_eV": 5.29, "electron_affinity_eV": 2.33, "ionisation_energy_hse06_eV": 5.66, "electron_affinity_hse06_eV": 2.08, "gap_at_face_eV": 2.44, "filled_surface_states_above_valence_top_eV": 0.52, "tensile_surface_stress_averaged_over_directions_N_per_m": 0.5, "outer_atoms_move_out_from_slab_middle_A": {"S": -0.07}}, "structure": {"cell": {"a": 8.282, "b": 6.89, "c": 6.866, "beta": 99.48}, "sites": [["Y", "4e", 0.0757, 0.1444, 0.3217], ["Y", "4e", 0.3612, 0.5541, 0.2497], ["O", "4e", 0.1166, 0.0872, 0.6494], ["S", "4e", 0.1801, 0.6335, 0.5758], ["S", "4e", 0.4241, 0.2234, 0.4694]], "relaxed_in": "r²SCAN", "starting_structure": "a measured one from the Crystallography Open Database", "slab": {"atoms": 60, "thickness_A": 24.5, "surface_cell": {"a": 6.87, "b": 6.89, "gamma": 90.0}}}, "ground_state": {"method": "r²SCAN", "program": "dft", "energy_above_hull_meV_per_atom": 11, "magnetic_order": "none"}, "run_times": {"this_property": ["The learned potential PET-OMat, first guess at the structure, which DFT may not use (20 atoms): 14 s on 4 vCPUs (AMD EPYC).", "The learned potential PET-OMat, screening and relaxations of candidate slabs, 4 runs: from 61 s (at most 128 atoms, 1 face) to 7.7 min (at most 128 atoms, 15 faces) on 16 vCPUs, summing to 14 min.", "r²SCAN relaxation in a fixed cell, 6 runs (cell with vacuum): from 15 s (40 atoms, 9 k-points, 5 steps) to 62 s (120 atoms, 3 k-points, 7 steps) on 16 vCPUs, summing to 3.3 min.", "r²SCAN single point, 8 runs (cell with vacuum): from 11 s (40 atoms, 9 k-points) to 57 s (120 atoms, 6 k-points) on 16 vCPUs (AMD EPYC), summing to 3.1 min.", "r²SCAN single point, 4 runs: from 11 s (20 atoms, 3×3×3 k-mesh) to 30 s (40 atoms, 4 k-points, cell with vacuum) on 4 vCPUs (AMD EPYC), summing to 70 s.", "r²SCAN single point with band energies, 3 runs (cell with vacuum): from 36 s (60 atoms, 9 k-points, bands at 16 k-points) to 3.0 min (120 atoms, 6 k-points, bands at 14 k-points) on 16 vCPUs (AMD EPYC), summing to 4.4 min.", "r²SCAN single point with band energies, 2 runs (20 atoms, bands at 1 k-point): 10 s (3×3×3 k-mesh) and 15 s (24 k-points) on 4 vCPUs (AMD EPYC).", "HSE06 single point with band energies (20 atoms, 24 k-points, bands at 1 k-point): 29 s on 16 vCPUs (AMD EPYC).", "HSE06 single point (80 atoms, 2 k-points, cell with vacuum): 39 min on 32 vCPUs (AMD EPYC).", "HSE06 single point, 2 runs (40 atoms, 4 k-points, cell with vacuum): 8.3 to 11 min each on 16 vCPUs (AMD EPYC).", "Together these used 33 vCPU-hours.", "These runs were for 3 cuts of its faces together."]}}